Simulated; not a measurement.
{"formula": "MgIn2GeO6", "space_group": "R3", "property": "Pockels effect", "method": {"name": "r²SCAN perturbation theory for χ⁽²⁾, the Raman tensors, the Born charges and the vibrations at Γ, in a clamped cell at 0 K and at low optical frequency", "program": "The DFT code, with our own scripts for combining those by Veithen, Gonze and Ghosez's formula", "known_error": "In our tests on ten bulk crystals with gaps over 1.5 eV in r²SCAN, a main entry was typically 16% from the measured one and 0.6 to 1.3 times it, but three or four times off against films of AlN and GaN, and other entries were rougher."}, "notes": ["r is in Voigt's notation, with x along a and z along c. Symmetry gives the entries that aren't listed, and all change sign in the inverted crystal.", "Each largest value is over all polarisations of the light and directions of the field. The field's sense, which isn't given, is the one that makes r positive, and its parts' signs follow that.", "A field E changes the refractive index n by −n³rE/2.", "The remaining notes are on the crystal's structure and ground state.", "The gap in r²SCAN is typically 20 to 30% too narrow, by our tests."], "values": {"largest_r_pm_per_V": 2.39, "largest_n3r_pm_per_V": 19.4, "largest_n3r_over_the_permittivity_along_the_field_pm_per_V": 1.42, "of_the_largest_r": {"light_polarised": "at θ = 86° from z and φ = −18° from x", "field": "at θ = 16° from z and φ = −2° from x", "electrons_part_pm_per_V": 0.1, "ions_part_pm_per_V": 2.29, "clamped_permittivity_along_the_field": 13.8, "vibrations_that_give_most": [{"frequency_cm-1": 206, "part_pm_per_V": 1.47, "kinetic_energy": "50% on In, 26% on O and 16% on Ge"}, {"frequency_cm-1": 304, "part_pm_per_V": 1.0, "kinetic_energy": "61% on Mg and 35% on O"}, {"frequency_cm-1": 468, "part_pm_per_V": -0.65, "kinetic_energy": "97% on O"}]}, "of_the_largest_n3r": {"light_polarised": "along a", "field": "at θ = 15° from z and φ = −37° from x", "refractive_index": 2.01, "r_pm_per_V": 2.38, "electrons_part_pm_per_V": 0.1, "ions_part_pm_per_V": 2.28, "vibrations_that_give_most": [{"frequency_cm-1": 206, "part_pm_per_V": 1.47, "kinetic_energy": "50% on In, 26% on O and 16% on Ge"}, {"frequency_cm-1": 304, "part_pm_per_V": 1.0, "kinetic_energy": "61% on Mg and 35% on O"}]}, "of_the_largest_n3r_over_the_permittivity": {"light_polarised": "at θ = 85° from z and φ = −19° from x", "field": "at θ = 27° from z and φ = 0° from x", "refractive_index": 2.009, "r_pm_per_V": 2.35, "electrons_part_pm_per_V": 0.15, "ions_part_pm_per_V": 2.2, "clamped_permittivity_along_the_field": 13.4, "vibrations_that_give_most": [{"frequency_cm-1": 206, "part_pm_per_V": 1.36, "kinetic_energy": "50% on In, 26% on O and 16% on Ge"}, {"frequency_cm-1": 304, "part_pm_per_V": 0.92, "kinetic_energy": "61% on Mg and 35% on O"}]}, "r_pm_per_V": {"r13": -2.3, "r33": -1.38, "r11": -0.5, "r22": -0.38, "r51": -0.27, "r41": 0.07}, "electrons_parts_pm_per_V": {"r13": -0.04, "r33": 0.53, "r11": -0.22, "r22": -0.13, "r51": -0.04, "r41": 0.0}, "ions_parts_pm_per_V": {"r13": -2.26, "r33": -1.91, "r11": -0.28, "r22": -0.25, "r51": -0.23, "r41": 0.07}, "refractive_indices_for_light_polarised": {"across c": 2.01, "along c": 1.955}}, "structure": {"cell": {"a": 5.249, "c": 13.837}, "sites": [["Mg", "3a", 0, 0, 0], ["In", "3a", 0, 0, 0.2176], ["In", "3a", 0, 0, 0.721], ["Ge", "3a", 0, 0, 0.5081], ["O", "9b", 0.0279, 0.7296, 0.5987], ["O", "9b", 0.0505, 0.3363, 0.1054]], "relaxed_in": "r²SCAN", "starting_structure": "a calculated one from the Alexandria database"}, "ground_state": {"method": "r²SCAN", "program": "dft", "energy_above_hull_meV_per_atom": 42, "magnetic_order": "none"}, "notes_on_the_results": {"notes": ["The electrons' response keeps r²SCAN's own gap, which is about 2.8 eV on its k-mesh, though a mesh can miss the band edges. The cell is clamped, as above its acoustic resonances, so the part that a piezoelectric strain adds is left out."]}, "run_times": {"this_property": ["r²SCAN DFPT Raman tensors and χ⁽²⁾ with their ground state (10 atoms, 5×5×5 k-mesh, further k-points of its own for the field's response): 2.0 min on 16 vCPUs (AMD EPYC).", "r²SCAN DFPT Γ-point phonons, permittivity and Born charges with their ground state (10 atoms, 5×5×5 k-mesh, further k-points of its own for the field's response): 40 s on 16 vCPUs (Intel Xeon).", "Together these used 42 vCPU-minutes."]}}